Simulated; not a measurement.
{"formula": "LiTiO(PO4)", "space_group": "P-1", "property": "elastic stiffness", "method": {"name": "r²SCAN, from the stresses under strains of about 1% with the atoms relaxed, at 0 K", "program": "dft", "known_error": "In our tests of r²SCAN on semiconductors and insulators without moments, the bulk modulus was typically 6% from the measured one (167 crystals), and the shear modulus 4%, mostly too high (57)."}, "notes": ["The constants are the independent ones, in Voigt's notation, with x along a and y in the plane of a and b.", "The first three moduli are a polycrystal's, as Hill's means of Reuss's and Voigt's bounds, and they give the sound speeds and the Debye temperature. The hydrostatic bulk modulus is a single crystal's, in the limit of zero pressure. The minimum conductivity is Cahill's estimate of what vibrations alone would carry in the same solid fully disordered, at high temperature, and isn't the crystal's.", "An elastically stable crystal can still have unstable vibrations.", "The remaining notes are on the crystal's structure and ground state.", "A real form can lie above another if it is made at high pressure or temperature. DFT can also misrank two forms, as r²SCAN puts rutile above anatase, and hcp Co above bcc.", "In a wide-gap oxide of Ti, V, Nb, Ta, Mo or W, the gap in r²SCAN is typically 0 to 15% below the measured edge of absorption, by our tests."], "values": {"bulk_modulus_GPa": 90.6, "shear_modulus_GPa": 52.3, "young_modulus_GPa": 132, "poisson_ratio": 0.26, "elastically_stable": true, "elastic_constants_GPa": {"C11": 122, "C12": 56.7, "C13": 82.6, "C22": 159, "C23": 57.7, "C33": 181, "C44": 56.3, "C55": 66.5, "C66": 73.7, "C14": -15.9, "C15": -19.9, "C16": 17.7, "C24": -11.0, "C25": -5.6, "C26": 7.1, "C34": -9.0, "C35": 5.2, "C36": 2.1, "C45": -1.4, "C46": -9.5, "C56": -5.6}, "density_g_per_cm3": 3.18, "hydrostatic_bulk_modulus_GPa": 86.1, "bulk_modulus_bounds_GPa": [86.1, 95.0], "shear_modulus_bounds_GPa": [47.7, 56.9], "universal_anisotropy_index": 1.1, "bulk_over_shear_modulus": 1.73, "young_moduli_along_x_y_z_GPa": [67.0, 129, 115], "linear_compressibilities_along_x_y_z_per_TPa": [6.26, 3.81, 1.54], "longitudinal_sound_speed_km_per_s": 7.1, "transverse_sound_speed_km_per_s": 4.06, "mean_sound_speed_km_per_s": 4.51, "debye_temperature_K": 607, "minimum_lattice_thermal_conductivity_W_per_m_K": 1.7}, "structure": {"cell": {"a": 6.902, "b": 7.156, "c": 7.878, "alpha": 90.61, "beta": 91.4, "gamma": 117.05}, "sites": [["Li", "2i", 0.1915, 0.1884, 0.064], ["Li", "2i", 0.2886, 0.7083, 0.436], ["Ti", "2i", 0.252, 0.9813, 0.7369], ["Ti", "2i", 0.2543, 0.4835, 0.7621], ["P", "2i", 0.2311, 0.761, 0.0943], ["P", "2i", 0.2695, 0.2476, 0.4055], ["O", "2i", 0.0533, 0.0894, 0.3207], ["O", "2i", 0.0756, 0.6554, 0.239], ["O", "2i", 0.1469, 0.8854, 0.9799], ["O", "2i", 0.2291, 0.7406, 0.6681], ["O", "2i", 0.2452, 0.4189, 0.5095], ["O", "2i", 0.2674, 0.2595, 0.8303], ["O", "2i", 0.2594, 0.5947, 0.9886], ["O", "2i", 0.361, 0.1326, 0.522], ["O", "2i", 0.4201, 0.3445, 0.2564], ["O", "2i", 0.4463, 0.9126, 0.1826]], "relaxed_in": "r²SCAN", "starting_structure": "a measured one from the Crystallography Open Database"}, "ground_state": {"method": "r²SCAN", "program": "dft", "energy_above_hull_meV_per_atom": 14, "magnetic_order": "none"}, "notes_on_the_results": {"notes": ["The remaining notes are on the crystal's structure and ground state.", "The crystal lies 14 meV per atom above another structure of this formula, a measured one (COD 1528405) in space group Pnma."]}, "run_times": {"this_property": ["r²SCAN relaxation in a fixed cell for the elastic constants, 13 runs (32 atoms, 60 k-points): from 21 s (3 steps) to 76 s (7 steps) on 16 vCPUs, summing to 8.1 min."]}}